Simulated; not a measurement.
{"material": "amorphous Al₅₈La₄₂ oxynitride with 47% N", "nominal_atomic_percent": {"Al": 26.19, "La": 18.97, "N": 25.78, "O": 29.07}, "how_its_cells_were_made": "The learned potential PET-MAD-S 1.6 cooled 6 melts of about 103 atoms (starting temperature 3700 to 3800 K) at 81 to 83 K/ps, with its pressure corrected to DFT's, to 45% of their starting temperature, and then to 300 K in a few ps. VASP, in r²SCAN+rVV10 without spin, then relaxed each glass's atoms and volume at 0 K. Springs kept the hot anions from pairing. So fast a quench leaves more disorder than a real glass has, and the composition may really crystallise or unmix.", "cell": "Number 2 of 6. One cell's values scatter about the glass's.", "atoms_in_the_cell": {"Al": 27, "La": 20, "N": 27, "O": 30}, "structure": {"method": "A learned potential's quench, last relaxed in r²SCAN+rVV10 by our DFT code.", "cubic_cell_side_angstrom": 11.491, "positions_angstrom": {"Al": [[1.18, 4.91, 3.32], [0.28, 4.01, 9.27], [5.68, 11.41, 4.65], [7.57, 6.34, 7.08], [1.0, 11.1, 1.85], [3.69, 6.68, 3.76], [4.27, 8.08, 11.23], [6.25, 1.08, 9.87], [7.96, 9.4, 5.68], [3.51, 1.06, 6.62], [0.27, 1.59, 10.58], [1.87, 2.53, 0.92], [1.35, 1.82, 7.68], [1.02, 0.19, 4.72], [9.56, 8.63, 2.93], [1.3, 8.55, 5.03], [3.15, 9.8, 2.59], [10.14, 10.8, 5.23], [6.93, 7.33, 9.71], [0.97, 7.94, 2.51], [2.01, 10.49, 7.03], [11.27, 9.01, 0.17], [4.04, 8.93, 4.88], [9.79, 6.12, 8.73], [5.07, 6.55, 6.71], [8.05, 11.28, 2.95], [7.76, 0.05, 7.18]], "La": [[1.32, 5.71, 11.49], [1.93, 7.43, 8.36], [8.34, 3.29, 10.05], [5.26, 5.09, 0.74], [8.94, 11.28, 11.48], [10.28, 9.24, 8.6], [10.79, 2.43, 2.92], [5.37, 9.76, 8.27], [1.97, 4.62, 6.52], [6.19, 8.57, 2.13], [10.4, 6.48, 5.47], [2.28, 10.52, 10.44], [9.2, 6.62, 0.48], [6.82, 5.74, 4.05], [3.53, 2.62, 9.85], [3.78, 2.83, 3.33], [5.9, 3.05, 6.79], [5.22, 0.34, 1.17], [7.54, 2.77, 2.24], [9.75, 3.02, 6.17]], "N": [[10.81, 0.94, 4.67], [6.09, 7.54, 11.29], [3.21, 2.66, 7.46], [6.29, 5.2, 6.26], [3.75, 2.55, 0.84], [4.09, 9.57, 0.93], [5.69, 4.01, 2.87], [0.11, 3.11, 7.69], [9.19, 10.44, 6.78], [6.24, 7.36, 8.03], [9.75, 8.83, 1.12], [0.62, 6.2, 2.14], [1.13, 3.27, 10.79], [2.06, 11.3, 3.27], [1.45, 3.31, 2.51], [1.75, 0.67, 6.3], [4.88, 7.35, 5.05], [4.71, 10.13, 3.69], [0.91, 0.92, 0.67], [6.5, 10.53, 6.13], [7.15, 1.49, 11.39], [6.66, 0.89, 3.42], [8.73, 7.3, 9.69], [8.83, 9.96, 4.05], [2.54, 8.22, 3.6], [8.99, 5.18, 7.35], [1.17, 9.38, 1.32]], "O": [[8.18, 7.63, 5.89], [1.44, 5.27, 8.87], [10.02, 1.74, 10.39], [10.89, 7.19, 7.82], [4.85, 6.6, 2.42], [5.97, 2.69, 9.12], [4.68, 1.29, 5.37], [3.55, 6.08, 7.36], [11.17, 8.25, 3.77], [8.4, 7.22, 2.9], [0.38, 10.04, 5.49], [7.26, 10.48, 1.52], [3.64, 8.74, 9.67], [11.03, 10.36, 10.52], [3.63, 11.11, 7.68], [2.76, 9.17, 6.1], [0.26, 7.66, 10.6], [1.44, 1.01, 9.29], [8.88, 3.77, 3.95], [7.13, 11.35, 8.88], [7.7, 4.61, 0.37], [3.45, 6.48, 11.33], [4.63, 0.4, 10.21], [7.91, 1.79, 6.99], [0.13, 4.5, 4.76], [1.1, 7.04, 5.9], [9.25, 0.78, 2.06], [1.17, 9.72, 8.34], [2.83, 5.16, 4.1], [10.37, 4.93, 9.96]]}}, "density": {"method": "The volume that VASP's r²SCAN+rVV10 gave after the learned potential's quench.", "known_error": "It was 4% from the measured density (root mean square) in 45 oxide glasses and dense films.", "g_per_cm3": 4.78}, "thermal_conductivity": {"method": "Calculated by the harmonic theory of Allen and Feldman, in r²SCAN+rVV10 without spin, by our plane-wave PAW DFT code. That relaxed the cell's atoms again at its volume, to 0.003 eV/Å, and found its force constants by perturbation theory, at 500 eV and Γ. They were interpolated to 4×4×4 wavevectors, with the long-ranged forces of the Born charges. A mode's diffusivity sums its couplings to the others by the heat flux, and we gave that sum's delta function a Gaussian's standard deviation of 1.1 meV, which is four spacings of the lower half of the modes. The modes have Bose–Einstein statistics, and the structure is frozen at every temperature. Anharmonicity, the long free paths of sound waves, any electrons' heat and a film's interfaces are left out.", "known_error": "It usually reads low, and it failed its check on films. For about 55 bulk oxide glasses at room temperature, it gave a median 0.8 of the measured value, and 0.65 to 1.1 for eight in ten. About a quarter of those were measured as diffusivities, which we multiplied by our own heat capacities. For 19 oxide and nitride films the median was 0.8 too, but that range was 0.5 to 1.6, and it predicted the changes between one laboratory's films no better than assuming none. In–Zn and In–Ga–Zn oxides read 0.45 to 0.75, and no oxide of Hf or Zr could be checked. Other temperatures are nearly unchecked, and the cold values can be much lower still, as Si₃N₄'s was at 100 K.", "at_300_k_w_per_m_k": 0.79, "along_x_y_and_z_at_300_k_w_per_m_k": [0.83, 0.747, 0.793], "by_temperature_w_per_m_k": {"100 K": 0.37, "150 K": 0.531, "200 K": 0.649, "250 K": 0.732, "300 K": 0.79, "400 K": 0.863, "500 K": 0.904, "600 K": 0.928}}, "dielectric_response": {"method": "Perturbation theory in r²SCAN+rVV10 by our DFT code, on a shifted 2×2×2 mesh, with the ions' part from the harmonic modes at Γ. One soft mode can dominate that part in a cell.", "known_error": "These weren't themselves checked against measurements. In 356 oxide cells both constants were a median 2% above those of a method in VASP, whose static constant erred by about 25% against measured oxides. That one was 1.6 to 1.8 times too high for five of nine films with much La or Zr, and only 0.4 to 0.6 of the four highest measured constants, those of Nb₂O₅, SrTa₂O₆, LaLuO₃ and a bismuth borate.", "electronic_dielectric_constant": 4.52, "static_dielectric_constant": 20.0, "mean_born_charges_e": {"Al": 2.52, "La": 3.96, "N": -2.75, "O": -2.44}}, "run_times": ["r²SCAN+rVV10 relaxation, perturbation theory with a field and Allen–Feldman sums in our DFT code (104 atoms): 663 s on 16 vCPUs (AMD EPYC)."]}